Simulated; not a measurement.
{"series": "A molecule parts over two of the surface's atoms (the etchant: X₂; the proton's relay: none; the surface: bare GaP(110); the earlier steps: 2 × X₂ on one Ga; the atoms to which its halves are drawn: Ga and P)", "what_changes": "the halogen X", "about": "These values are gathered from the members' own records, and the series may have further members that aren't given here. A pair of members is compared in the methods that have both. The methods disagree on it if two put it in opposite orders, each by more than any stated margin, and it's otherwise too close to tell if one is within that margin. Signs are counted likewise. A percentage is null where the mean size is within the margin. Agreement between methods doesn't show that they're right.", "quantities": [{"quantity": "the barrier from the lowest earlier minimum on the surface to the saddle, in eV", "methods_and_checks": ["Plane-wave PAW DFT on slabs in VASP 6.6.1, with no zero-point terms. A learned potential proposed the structures, r²SCAN+rVV10 converged them, and any other method is a single point on those. This sort of step hasn't been checked against measurements. Where 17 saddles from the same search were set against experiments, mostly for small molecules on silicon and metals, r²SCAN+rVV10's energy from the gas was off by 0.38 eV on average (70% of their mean size), and too low in 16. These checks, and any counts of repeated searches, are from calculations in our DFT code, another code. The quickest 26 of 28 steps that were searched afresh in both codes had the same sort of outcome, though in one a search found only a part of the path. Their r²SCAN+rVV10 barriers and other energies differed by a mean 0.018 eV (under 2%), and by at most 0.05 eV but for two reaction energies (0.13 and 0.28 eV), whose searches probably found different products. The other 2 weren't compared. RPBE has no dispersion term, so can put a state that dispersion binds, as it does a large adsorbed molecule, far too high. The methods' agreement is therefore also counted without it."], "members": [{"member": "F", "note": "Its own record lists a doubt. Its path starts with one bond already parted, for which no saddle was located. Its path also pulls a cation from its site. On its path the gas has already split at other atoms by the path's start, at -6.56 eV in r²SCAN+rVV10, and the way on to the named cation is uphill. In its path's product the new halogen also bridges to a second cation, Ga53.", "r²SCAN+rVV10": 0.53, "HSE06-D3(BJ)": 0.6, "rev-vdW-DF2": 0.49, "RPBE": 0.59}, {"member": "Cl", "note": "Its own record lists a doubt. Its path starts with one bond already parted, for which no saddle was located. On its path the gas has already split at other atoms by the path's start, at -3.47 eV in r²SCAN+rVV10, and the way on to the named cation is uphill. In its path's product the new halogen lies nearer to a second cation, Ga51.", "r²SCAN+rVV10": 0.36, "HSE06-D3(BJ)": 0.4, "rev-vdW-DF2": 0.29, "RPBE": 0.31}, {"member": "Br", "note": "Only a later part of the step has a saddle. On its path the gas has already split at other atoms by the path's start, at -3.01 eV in r²SCAN+rVV10, and the way on to the named cation is uphill. In its path's product the new halogen lies nearer to a second cation, Ga53."}], "agreement": {"margin": 0.03, "all methods but RPBE": {"on_each_member's_sign": {"agree": 2, "disagree": 0}, "on_each_pair's_order": {"agree": 1, "disagree": 0}}, "all methods": {"on_each_member's_sign": {"agree": 2, "disagree": 0}, "on_each_pair's_order": {"agree": 1, "disagree": 0}}, "HSE06-D3(BJ) against r²SCAN+rVV10": {"on_each_member's_sign": {"agree": 2, "disagree": 0}, "on_each_pair's_order": {"agree": 1, "disagree": 0}, "mean_difference": 0.055, "mean_absolute_difference_as_percent_of_the_mean_size": 12.4, "mean_absolute_difference_in_changes_between_members_as_percent_of_their_mean_size": 17.6}, "rev-vdW-DF2 against r²SCAN+rVV10": {"on_each_member's_sign": {"agree": 2, "disagree": 0}, "on_each_pair's_order": {"agree": 1, "disagree": 0}, "mean_difference": -0.055, "mean_absolute_difference_as_percent_of_the_mean_size": 12.4, "mean_absolute_difference_in_changes_between_members_as_percent_of_their_mean_size": 17.6}, "RPBE against r²SCAN+rVV10": {"on_each_member's_sign": {"agree": 2, "disagree": 0}, "on_each_pair's_order": {"agree": 1, "disagree": 0}, "mean_difference": 0.005, "mean_absolute_difference_as_percent_of_the_mean_size": 12.4, "mean_absolute_difference_in_changes_between_members_as_percent_of_their_mean_size": 64.7}}}, {"quantity": "the largest rise on the whole way from the reactants to the products, any desorption included, in eV", "methods_and_checks": ["Plane-wave PAW DFT on slabs in VASP 6.6.1, with no zero-point terms. A learned potential proposed the structures, r²SCAN+rVV10 converged them, and any other method is a single point on those. This sort of step hasn't been checked against measurements. Where 17 saddles from the same search were set against experiments, mostly for small molecules on silicon and metals, r²SCAN+rVV10's energy from the gas was off by 0.38 eV on average (70% of their mean size), and too low in 16. These checks, and any counts of repeated searches, are from calculations in our DFT code, another code. The quickest 26 of 28 steps that were searched afresh in both codes had the same sort of outcome, though in one a search found only a part of the path. Their r²SCAN+rVV10 barriers and other energies differed by a mean 0.018 eV (under 2%), and by at most 0.05 eV but for two reaction energies (0.13 and 0.28 eV), whose searches probably found different products. The other 2 weren't compared. RPBE has no dispersion term, so can put a state that dispersion binds, as it does a large adsorbed molecule, far too high. The methods' agreement is therefore also counted without it."], "members": [{"member": "F", "note": "Its own record lists a doubt. Its path starts with one bond already parted, for which no saddle was located. Its path also pulls a cation from its site. On its path the gas has already split at other atoms by the path's start, at -6.56 eV in r²SCAN+rVV10, and the way on to the named cation is uphill. In its path's product the new halogen also bridges to a second cation, Ga53.", "r²SCAN+rVV10": 0.53, "HSE06-D3(BJ)": 0.6, "rev-vdW-DF2": 0.49, "RPBE": 0.59}, {"member": "Cl", "note": "Its own record lists a doubt. Its path starts with one bond already parted, for which no saddle was located. On its path the gas has already split at other atoms by the path's start, at -3.47 eV in r²SCAN+rVV10, and the way on to the named cation is uphill. In its path's product the new halogen lies nearer to a second cation, Ga51.", "r²SCAN+rVV10": 0.36, "HSE06-D3(BJ)": 0.4, "rev-vdW-DF2": 0.29, "RPBE": 0.31}, {"member": "Br", "note": "Only a later part of the step has a saddle. On its path the gas has already split at other atoms by the path's start, at -3.01 eV in r²SCAN+rVV10, and the way on to the named cation is uphill. In its path's product the new halogen lies nearer to a second cation, Ga53."}], "agreement": {"margin": 0.03, "all methods but RPBE": {"on_each_member's_sign": {"agree": 2, "disagree": 0}, "on_each_pair's_order": {"agree": 1, "disagree": 0}}, "all methods": {"on_each_member's_sign": {"agree": 2, "disagree": 0}, "on_each_pair's_order": {"agree": 1, "disagree": 0}}, "HSE06-D3(BJ) against r²SCAN+rVV10": {"on_each_member's_sign": {"agree": 2, "disagree": 0}, "on_each_pair's_order": {"agree": 1, "disagree": 0}, "mean_difference": 0.055, "mean_absolute_difference_as_percent_of_the_mean_size": 12.4, "mean_absolute_difference_in_changes_between_members_as_percent_of_their_mean_size": 17.6}, "rev-vdW-DF2 against r²SCAN+rVV10": {"on_each_member's_sign": {"agree": 2, "disagree": 0}, "on_each_pair's_order": {"agree": 1, "disagree": 0}, "mean_difference": -0.055, "mean_absolute_difference_as_percent_of_the_mean_size": 12.4, "mean_absolute_difference_in_changes_between_members_as_percent_of_their_mean_size": 17.6}, "RPBE against r²SCAN+rVV10": {"on_each_member's_sign": {"agree": 2, "disagree": 0}, "on_each_pair's_order": {"agree": 1, "disagree": 0}, "mean_difference": 0.005, "mean_absolute_difference_as_percent_of_the_mean_size": 12.4, "mean_absolute_difference_in_changes_between_members_as_percent_of_their_mean_size": 64.7}}}, {"quantity": "the saddle's energy from the gas, in eV", "methods_and_checks": ["Plane-wave PAW DFT on slabs in VASP 6.6.1, with no zero-point terms. A learned potential proposed the structures, r²SCAN+rVV10 converged them, and any other method is a single point on those. This sort of step hasn't been checked against measurements. Where 17 saddles from the same search were set against experiments, mostly for small molecules on silicon and metals, r²SCAN+rVV10's energy from the gas was off by 0.38 eV on average (70% of their mean size), and too low in 16. These checks, and any counts of repeated searches, are from calculations in our DFT code, another code. The quickest 26 of 28 steps that were searched afresh in both codes had the same sort of outcome, though in one a search found only a part of the path. Their r²SCAN+rVV10 barriers and other energies differed by a mean 0.018 eV (under 2%), and by at most 0.05 eV but for two reaction energies (0.13 and 0.28 eV), whose searches probably found different products. The other 2 weren't compared. RPBE has no dispersion term, so can put a state that dispersion binds, as it does a large adsorbed molecule, far too high. The methods' agreement is therefore also counted without it."], "members": [{"member": "F", "note": "Its own record lists a doubt. Its path starts with one bond already parted, for which no saddle was located. Its path also pulls a cation from its site. On its path the gas has already split at other atoms by the path's start, at -6.56 eV in r²SCAN+rVV10, and the way on to the named cation is uphill. In its path's product the new halogen also bridges to a second cation, Ga53.", "r²SCAN+rVV10": -6.03, "HSE06-D3(BJ)": -5.84, "rev-vdW-DF2": -5.79, "RPBE": -5.26}, {"member": "Cl", "note": "Its own record lists a doubt. Its path starts with one bond already parted, for which no saddle was located. On its path the gas has already split at other atoms by the path's start, at -3.47 eV in r²SCAN+rVV10, and the way on to the named cation is uphill. In its path's product the new halogen lies nearer to a second cation, Ga51.", "r²SCAN+rVV10": -3.11, "HSE06-D3(BJ)": -3.08, "rev-vdW-DF2": -2.94, "RPBE": -2.16}, {"member": "Br", "note": "Only a later part of the step has a saddle. On its path the gas has already split at other atoms by the path's start, at -3.01 eV in r²SCAN+rVV10, and the way on to the named cation is uphill. In its path's product the new halogen lies nearer to a second cation, Ga53."}], "agreement": {"margin": 0.03, "all methods but RPBE": {"on_each_member's_sign": {"agree": 2, "disagree": 0}, "on_each_pair's_order": {"agree": 1, "disagree": 0}}, "all methods": {"on_each_member's_sign": {"agree": 2, "disagree": 0}, "on_each_pair's_order": {"agree": 1, "disagree": 0}}, "HSE06-D3(BJ) against r²SCAN+rVV10": {"on_each_member's_sign": {"agree": 2, "disagree": 0}, "on_each_pair's_order": {"agree": 1, "disagree": 0}, "mean_difference": 0.11, "mean_absolute_difference_as_percent_of_the_mean_size": 2.4, "mean_absolute_difference_in_changes_between_members_as_percent_of_their_mean_size": 5.5}, "rev-vdW-DF2 against r²SCAN+rVV10": {"on_each_member's_sign": {"agree": 2, "disagree": 0}, "on_each_pair's_order": {"agree": 1, "disagree": 0}, "mean_difference": 0.205, "mean_absolute_difference_as_percent_of_the_mean_size": 4.5, "mean_absolute_difference_in_changes_between_members_as_percent_of_their_mean_size": 2.4}, "RPBE against r²SCAN+rVV10": {"on_each_member's_sign": {"agree": 2, "disagree": 0}, "on_each_pair's_order": {"agree": 1, "disagree": 0}, "mean_difference": 0.86, "mean_absolute_difference_as_percent_of_the_mean_size": 18.8, "mean_absolute_difference_in_changes_between_members_as_percent_of_their_mean_size": 6.2}}}, {"quantity": "the reaction energy, in eV", "methods_and_checks": ["Plane-wave PAW DFT on slabs in VASP 6.6.1, with no zero-point terms. A learned potential proposed the structures, r²SCAN+rVV10 converged them, and any other method is a single point on those. This sort of step hasn't been checked against measurements. Where 17 saddles from the same search were set against experiments, mostly for small molecules on silicon and metals, r²SCAN+rVV10's energy from the gas was off by 0.38 eV on average (70% of their mean size), and too low in 16. These checks, and any counts of repeated searches, are from calculations in our DFT code, another code. The quickest 26 of 28 steps that were searched afresh in both codes had the same sort of outcome, though in one a search found only a part of the path. Their r²SCAN+rVV10 barriers and other energies differed by a mean 0.018 eV (under 2%), and by at most 0.05 eV but for two reaction energies (0.13 and 0.28 eV), whose searches probably found different products. The other 2 weren't compared. RPBE has no dispersion term, so can put a state that dispersion binds, as it does a large adsorbed molecule, far too high. The methods' agreement is therefore also counted without it."], "members": [{"member": "F", "note": "Its own record lists a doubt. Its path also pulls a cation from its site. On its path the gas has already split at other atoms by the path's start, at -6.56 eV in r²SCAN+rVV10, and the way on to the named cation is uphill. In its path's product the new halogen also bridges to a second cation, Ga53. Its path ends as *GaF₂–F + F (on 1 P), where F65 is shared with Ga53.", "r²SCAN+rVV10": -6.12, "HSE06-D3(BJ)": -5.92, "rev-vdW-DF2": -5.88, "RPBE": -5.41}, {"member": "Cl", "note": "Its own record lists a doubt. On its path the gas has already split at other atoms by the path's start, at -3.47 eV in r²SCAN+rVV10, and the way on to the named cation is uphill. In its path's product the new halogen lies nearer to a second cation, Ga51. Its path ends as *GaCl₂–Cl + Cl (on 1 P), where Cl65 is shared with Ga51.", "r²SCAN+rVV10": -3.15, "HSE06-D3(BJ)": -3.09, "rev-vdW-DF2": -2.97, "RPBE": -2.24}, {"member": "Br", "note": "Its own record lists a doubt. On its path the gas has already split at other atoms by the path's start, at -3.01 eV in r²SCAN+rVV10, and the way on to the named cation is uphill. In its path's product the new halogen lies nearer to a second cation, Ga53. Its path ends as *GaBr₂–Br + Br (on 1 P), where Br65 is shared with Ga53.", "r²SCAN+rVV10": -2.8, "HSE06-D3(BJ)": -2.88, "rev-vdW-DF2": -2.65, "RPBE": -1.76}], "agreement": {"margin": 0.03, "all methods but RPBE": {"on_each_member's_sign": {"agree": 3, "disagree": 0}, "on_each_pair's_order": {"agree": 3, "disagree": 0}}, "all methods": {"on_each_member's_sign": {"agree": 3, "disagree": 0}, "on_each_pair's_order": {"agree": 3, "disagree": 0}}, "HSE06-D3(BJ) against r²SCAN+rVV10": {"on_each_member's_sign": {"agree": 3, "disagree": 0}, "on_each_pair's_order": {"agree": 3, "disagree": 0}, "mean_difference": 0.06, "mean_absolute_difference_as_percent_of_the_mean_size": 2.8, "mean_absolute_difference_in_changes_between_members_as_percent_of_their_mean_size": 8.4}, "rev-vdW-DF2 against r²SCAN+rVV10": {"on_each_member's_sign": {"agree": 3, "disagree": 0}, "on_each_pair's_order": {"agree": 3, "disagree": 0}, "mean_difference": 0.19, "mean_absolute_difference_as_percent_of_the_mean_size": 4.7, "mean_absolute_difference_in_changes_between_members_as_percent_of_their_mean_size": 2.7}, "RPBE against r²SCAN+rVV10": {"on_each_member's_sign": {"agree": 3, "disagree": 0}, "on_each_pair's_order": {"agree": 3, "disagree": 0}, "mean_difference": 0.887, "mean_absolute_difference_as_percent_of_the_mean_size": 22.0, "mean_absolute_difference_in_changes_between_members_as_percent_of_their_mean_size": 9.9}}}]}